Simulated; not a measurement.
{"formula": "Mg2HgTe3", "space_group": "Cc", "property": "electronic permittivity and Born charges", "method": {"name": "HSE06 perturbation theory, with the ions held, on the structure from r²SCAN+rVV10", "program": "dft", "known_error": "In our tests of HSE06 on 19 crystals without moments, the electronic permittivity was typically 2% from the measured one, and at worst 35% too low."}, "notes": ["Those differ slightly, which adds to the error of any difference between the runs, and can by itself fail a check.", "The indices and the reflectance, at normal incidence, hold well below the gap and above the vibrations, and the polarisability is by Clausius and Mossotti's relation. A single permittivity is a mean over directions, and the single index and the reflectance follow from the mean electronic permittivity. The principal indices are listed lowest first, and the birefringence is their spread.", "Tensors have x along a and y in the plane of a and b, and a Born tensor is that of the atom at its site's listed position, with a row for each direction of the field. An element's sites are numbered in the structure's order.", "The structure's stability wasn't tested in HSE06.", "The values leave out spin–orbit coupling.", "The remaining notes are on the crystal's structure and ground state.", "The gap in r²SCAN+rVV10 is typically 20 to 30% too narrow, by our tests.", "With spin–orbit coupling a gap in r²SCAN+rVV10 is usually too narrow, so it needn't be nearer the real one than the gap without."], "caution": "Some of these results are doubtful; see the notes after them.", "values": {"electronic_permittivity": 6.36, "refractive_index": 2.52, "principal_refractive_indices": [2.509, 2.514, 2.543], "birefringence": 0.034, "reflectance_below_the_gap": 0.187, "electronic_polarisability_Å3_per_formula_unit": 31.1, "electronic_permittivity_tensor": [[6.32, 0, -0.02], [0, 6.3, 0], [-0.02, 0, 6.47]], "born_charges_e": [{"site": "Mg1", "mean": 1.95, "tensor": [[1.94, 0.27, 0.15], [-0.29, 2.0, 0], [0.18, 0.02, 1.92]]}, {"site": "Mg2", "mean": 1.95, "tensor": [[1.99, 0.22, -0.09], [-0.34, 1.95, -0.24], [-0.1, 0.26, 1.92]]}, {"site": "Hg", "mean": 2.55, "tensor": [[2.52, -0.03, -0.06], [-0.03, 2.48, -0.19], [-0.07, 0.22, 2.65]]}, {"site": "Te1", "mean": -2.21, "tensor": [[-2.16, 0.02, -0.01], [0.02, -2.14, 0], [0.02, 0.02, -2.35]]}, {"site": "Te2", "mean": -2.12, "tensor": [[-2.1, 0.08, 0.08], [0.04, -2.19, -0.1], [0.1, -0.02, -2.07]]}, {"site": "Te3", "mean": -2.12, "tensor": [[-2.19, 0.05, -0.07], [0.01, -2.11, -0.03], [-0.13, -0.03, -2.07]]}]}, "structure": {"cell": {"a": 7.917, "b": 13.709, "c": 7.936, "beta": 109.59}, "sites": [["Mg", "4a", 0, 0.0827, 0], ["Mg", "4a", 0.0044, 0.2496, 0.5006], ["Hg", "4a", 0.0025, 0.4159, 0.9991], ["Te", "4a", 0.3739, 0.0854, 0.1207], ["Te", "4a", 0.3771, 0.253, 0.6286], ["Te", "4a", 0.3832, 0.4161, 0.128]], "relaxed_in": "r²SCAN+rVV10", "starting_structure": "a calculated one from the Alexandria database"}, "ground_state": {"method": "r²SCAN+rVV10", "program": "dft", "energy_above_hull_meV_per_atom": 12, "magnetic_order": "none"}, "notes_on_the_results": {"notes": ["The field's k-mesh was a little too coarse. So HSE06's response is corrected by two thirds of the change that r²SCAN shows from that mesh to a converged one, since HSE06's electronic permittivity changed by about that share in our tests. Uncorrected, the mean electronic permittivity is 6.25."]}, "run_times": {"this_property": ["HSE06 single point (12 atoms, 16 k-points): 35 s on 16 vCPUs (AMD EPYC).", "HSE06 DFPT permittivity and Born charges with their ground state, 2 runs (12 atoms): 14 min (16 k-points) and 26 min (36 k-points) on 32 vCPUs (AMD EPYC).", "r²SCAN DFPT permittivity and Born charges with their ground state, 2 runs (12 atoms): 1.7 min (16 k-points) and 3.2 min (36 k-points) on 16 vCPUs (AMD EPYC).", "r²SCAN DFPT permittivity and Born charges with their ground state (12 atoms, 36 k-points, 6×6×6 k-mesh for the density and further k-points of its own for the field's response): 8 s on one H100 GPU.", "Together these used 23 vCPU-hours and 8 s of an H100."]}}